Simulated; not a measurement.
{"formula": "SrAs2O6", "space_group": "P-31m", "property": "point defect", "of": {"defect": "La on Sr's site"}, "method": {"name": "r²SCAN supercell at one k-point, searched from several starting structures in PBEsol, corrected for its size, and set against HSE06's band edges", "program": "VASP 6.6.1, with our DFT code for the band edges and the permittivity, and pydefect 0.10.1 for the correction"}, "notes": ["Charges from +1 to −1 were calculated, in a supercell of 72 atoms whose images lie 9.7 Å apart. There, at one mean-value k-point, away from Γ, VASP relaxed ten defect structures with PBEsol, and then, with r²SCAN, the best at each charge that the defect held. A relaxation stops, often at its first step in the second functional, once it is predicted to gain under 4 meV more in the first or 8 meV in the second, and that gain is counted. One that runs out of steps may have up to 50 meV left. The size correction (after Kumagai and Oba) uses a static permittivity of 6.9 to 11.0 by axis.", "The remaining notes are on the crystal's structure and ground state.", "The gap in r²SCAN is typically 20 to 30% too narrow, by our tests."], "caution": "Some of these results are doubtful; see the notes after them.", "structure": {"cell": {"a": 4.871, "c": 5.461}, "sites": [["Sr", "1a", 0, 0, 0], ["As", "2d", "1/3", "2/3", 0.5], ["O", "6k", 0.3829, 0, 0.31]], "relaxed_in": "r²SCAN", "starting_structure": "a calculated one from the Materials Project"}, "values": {"host_band_gap_eV": 5.59, "stable_charges": null, "transition_levels": [{"charges": "+1/0", "above_valence_band_eV": null, "below_conduction_band_eV": null}, {"charges": "0/-1", "above_valence_band_eV": null, "below_conduction_band_eV": null}], "formation_energy_with_fermi_level_at_valence_band_top_eV": {"+1": -3.01, "0": null, "-1": 7.2}, "formation_energy_with_fermi_level_in_mid_gap_eV": -0.22, "growth_for_these_energies": {"favours_the_defect": "most", "chemical_potentials_from_elements_at_0_K_eV": {"La": -9.73, "Sr": -7.76}, "in_equilibrium_with": ["solid AsO₂ from the Materials Project", "solid LaAsO₄ from the Materials Project"]}, "unpaired_electrons": {"+1": 0, "0": 1, "-1": 0}}, "ground_state": {"method": "r²SCAN", "program": "our DFT code", "energy_above_hull_meV_per_atom": 0, "magnetic_order": "none"}, "notes_on_the_results": {"notes": ["Aligned by the mean electrostatic potential, HSE06's valence-band top lies 0.84 eV below r²SCAN's, and its conduction-band bottom 0.38 eV above r²SCAN's, whose gap is 4.37 eV with the supercell's settings. Unless it is said below, a deep level stays put while those edges move, so its depth changes by that edge's shift.", "The charges' crossing (+1/−1) lies 5.10 eV above the valence-band top.", "At a charge of +1, it has 6 O at 2.48 Å, where Sr had 6 O at 2.52 Å. At a charge of −1, it has 6 O at 2.18 to 2.61 Å, where Sr had 6 O at 2.52 Å. At a charge of 0 the defect has the localised electron. 31% of its orbital is on one As, with 60% in all on six O nearby. The As's 6 bonds to O, of 1.83 to 1.87 Å, lengthen by between 0.04 and 0.24 Å.", "The following capture's numbers are only for information, and aren't settled, since the energy of one of its two charges isn't. At a charge of 0 the defect can capture a hole from the valence-band top, which frees 4.79 eV. The atoms then move, by 2.1 amu^½ Å in mass-weighted distance, and give 1.64 eV to phonons, so the emission peaks at 3.16 eV. Of that relaxation, 0.33 eV is the correction for the cell's size, mostly for the ions' polarisation beyond it. The motion and its forces are only those within the cell. By the forces that set off that motion, the phonons' mean energy is 67 meV, and so the Huang–Rhys factor is 24. That makes the band 0.78 eV wide at half its height in the cold, and 0.84 eV at 300 K. The two states' parabolas cross 1.5 eV up, which is the classical barrier to capture without light. Any error in HSE06's gap passes into these energies.", "Where La has a partly filled d or f shell, its levels are less sure, since r²SCAN misplaces such a shell. At a charge of −1 the extra electrons spread widely from each of the search's usual starting structures that settled in PBEsol, whose conduction band lies too low. So three distorted starting structures were relaxed again at a k-point where that band lies 0.61 eV higher. The lowest structure that kept those electrons localised was relaxed in r²SCAN at the usual k-point, and kept them there too.", "At a charge of 0 the electron is loosely trapped. In our tests such ones came out up to 1.1 eV deeper than in HSE06, so that charge's energy and levels aren't settled.", "These numbers aren't settled, and are only for information. The charges that came out stable are +1, 0 and −1. With the Fermi level at the valence-band top, the formation energy came out at 1.78 eV at a charge of 0. A localised carrier's energy is from an orbital of the distorted cell without it, and moves with its band edge from r²SCAN to HSE06. Counted from the valence-band top, the runs put the level (+1/0) at 4.79 eV and the level (0/−1) at 5.41 eV.", "O₂ is taken as no richer than at 1000 K and 1 bar, and all else is at 0 K. With the Fermi level less than 3.01 eV above the valence-band top its energy is below zero, so it would form until it had pushed the Fermi level back.", "Only the nearest neighbours are listed, so longer bonds may be left out. HSE06 often makes so wide a gap too narrow, by a few tenths of an eV or, in the widest, by over 2 eV, so levels may lie further from one edge or both than is given, and one just inside the true gap may be missed. The edges' error also passes into the formation energies of charged states, and of those with a shallow or localised carrier.", "Another form of this crystal is 1 meV per atom lower, so this one may be unstable to a distortion that this supercell can't hold."], "on_the_method": {"known_error": "Twenty donors' levels were 0.15 eV from measured ones on average, but the seven deeper than 0.1 eV were 0.4 off and the worst 1.4; formation energies were 0.5 eV off for Schottky and Frenkel pairs, nearly all in halides, and a like calculation of neutral oxygen vacancies was 0.8 eV off."}}, "run_times": {"this_property": ["Our DFT code, r²SCAN single point (9 atoms, 96 k-points): 3 s on 4 vCPUs (AMD EPYC 9R45).", "Our DFT code, HSE06 single point with band energies (9 atoms, 4×4×4 k-mesh, bands at 5 k-points): 32 s on 16 vCPUs (Intel Xeon).", "Our DFT code, r²SCAN single point with band energies (9 atoms, 6×6×6 k-mesh, bands at 4 k-points): 6 s on 4 vCPUs (Intel Xeon).", "Our DFT code, r²SCAN DFPT Γ-point phonons, permittivity and Born charges with their ground state (9 atoms, 96 k-points, further k-points of its own for the field's response): 12 s on 16 vCPUs (AMD EPYC).", "pydefect, finite-size charge corrections, 14 runs: 2 to 4 s each on 4 vCPUs (Intel Xeon), summing to 32 s.", "Its runs, timed or not, include those on the perfect crystal, and any on an element, but not those behind its hull of competing phases."]}}